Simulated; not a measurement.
{"formula": "HfZr2P2", "space_group": "P4/mbm", "property": "optical response and colour of a metal", "method": {"name": "r²SCAN", "program": "dft", "known_error": "In our tests on 21 metals, its reflectance near 633 nm missed the measured one by 4 percentage points in the median, but by 19 to 28 in copper, TiN and AuAl₂, and in an earlier test by 38 in VN."}, "notes": ["The spectrum is that of independent particles, without local fields or spin–orbit coupling. The free electrons' damping isn't calculated, but taken as 0.1 eV. The transitions between bands are smeared by 0.1 eV, and their lifetimes, which would smooth peaks and dips, are left out.", "A reflectance is a flat surface's at normal incidence, and the colour is that of its mirror reflection in daylight. They and ε are means over polarisations. The film is free-standing and has that mean ε, and the sunlight is AM1.5G. The sphere is far smaller than the wavelength, and a value for a range is a mean over photon energy.", "The lowest plasmon is taken as the first energy at which ε₁ rises through zero with an ε₂ under 2, or under 5 if that zero is sharp. The strongest peak of energy loss can lie far higher. Over 8 eV ε₁ often grazes zero, so the plasmon can be many eV wide, and another zero could have counted. Its energy hasn't been tested against measurement."], "caution": "The crystal's structure or ground state is in some doubt; see the notes after the results.", "structure": {"cell": {"a": 6.977, "c": 3.628}, "sites": [["Hf", "2a", 0, 0, 0], ["Zr", "4h", 0.1605, 0.6605, 0.5], ["P", "4g", 0.3583, 0.8583, 0]], "relaxed_in": "r²SCAN", "starting_structure": "a calculated one from the Alexandria database"}, "values": {"unscreened_plasma_energy_of_free_electrons_eV": 2.88, "least_unscreened_plasma_energy_over_polarisations_eV": 2.82, "polarisation_of_plasmon_and_onset": "none, as they are those of the mean ε", "lowest_plasmon_eV": 19.11, "interband_onset_eV": null, "reflectance_percent": {"450 nm": 46, "550 nm": 44, "633 nm": 51, "650 nm": 53}, "permittivity_at_633_nm": {"ε1": -0.81, "ε2": 16}, "interband_ε2": {"0.5 eV": 62, "0.75 eV": 51, "1 eV": 46, "1.25 eV": 36, "1.5 eV": 26, "2 eV": 15, "3 eV": 14, "5 eV": 10}, "plasmonic_quality_−ε1/ε2_at_633_nm": 0.05, "colour_CIELAB": {"L*": 73, "a*": 4, "b*": 0, "C*": 4}, "sunlight_absorbed_by_an_opaque_piece_percent": 44, "daylight_through_a_10_nm_film_percent": 30, "width_of_hyperbolic_range_eV": 0.0, "absorption_of_a_small_sphere_in_water_um2_per_um3": {"400 to 700 nm": 15, "700 to 1350 nm": 5.0}, "mean_interband_ε2_from_800_to_2500_nm": 44}, "ground_state": {"method": "r²SCAN", "program": "dft", "energy_above_hull_meV_per_atom": 52, "magnetic_order": "none"}, "notes_on_the_results": {"notes": ["The free electrons' plasma energy is 2.88 eV (2.9 across c and 2.8 along c). The mean ε₁ first rises through zero at 0.37 eV, but with an ε₂ of 82 that is too damped to count as a plasmon. The lowest zero that is sharp, or has little loss, is the plasmon at 19.11 eV.", "The mean ε₂ of the transitions between bands is already over 1 at 0.3 eV, the lowest energy that is looked at, so no onset is given. A clear window, in which it stays under 1 just above the plasmon, is looked for only where the plasmon lies under 5 eV.", "The absorption of a small sphere of it in water has no strong, clear peak between 0.5 and 5 eV, but rises to 44 μm² per μm³ by 5 eV. The sphere's plasmon needs ε₁ near −3.5 and a small ε₂.", "From 5.78 eV to 6.08 eV, ε₁ is negative for one polarisation and positive for another, and that is the widest of several such stretches. But to count as hyperbolic it has to be larger in size than ε₂ in both, and no such range is 0.05 eV wide. Within that stretch it comes nearest at 5.99 eV, where ε is −0.83 + 9.9i across c and 0.83 + 10i along c.", "The remaining notes are on the crystal's structure and ground state.", "The crystal lies 52 meV per atom above another structure of this formula, one from our own calculations in space group Pnma."]}, "run_times": {"this_property": ["r²SCAN single point with independent-particle optics (10 atoms, 350 k-points, 175-point k-mesh for the optics, 144 bands, k·p interpolation between the k-points): 68 s on 4 vCPUs (AMD EPYC)."]}}